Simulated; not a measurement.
{"formula": "CuNb3O8", "space_group": "P2_1/c", "property": "infrared spectrum", "method": {"name": "r²SCAN, from the harmonic vibrations at Γ and the Born charges", "program": "dft", "known_error": "In our tests of r²SCAN on 200 measured infrared and Raman lines of 41 crystals, half of the frequencies were within 1.6% and nine in ten within 7%, soft ones worst, but no intensity was compared with a measurement."}, "notes": ["By symmetry, the optical modes are 36Ag + 36Bg, seen in Raman spectra alone; and 35Au + 34Bu, seen in infrared spectra alone.", "Only a few kinds of bond are examined in naming a mode's motion, so it may also stretch others.", "The lines are at their harmonic, transverse frequencies. Stability away from Γ wasn't calculated. Intensities are areas, averaged over directions and for a mole of the formula as it's written. A relative one has the largest as 100, and is null where symmetry forbids the line. Brackets give the direction of the field that is absorbed. Only the main shares of the kinetic energy are given.", "The remaining notes are on the crystal's structure and ground state.", "r²SCAN binds monovalent Cu in oxides too weakly against divalent Cu and the metal, by about 0.1 eV for each Cu atom in our test against measurement. So it makes Cu₂O unstable against CuO and Cu, though the real one is stable.", "r²SCAN puts Cu's and Ag's filled d levels too high, so such a compound's gap is typically 0.8 to 1.5 eV too narrow, and can close."], "caution": "Some of these results are doubtful; see the notes after them.", "values": {"infrared_active_lines": 69, "strongest_line_cm-1": 541, "its_intensity_km_per_mol": 2442, "total_intensity_km_per_mol": 21820, "highest_polar_longitudinal_frequency_cm-1": 849, "lines": [{"frequency_cm-1": 55, "symmetry": "Bg", "relative_intensity": null, "raman_active": true, "kinetic_energy": "Nb 57%, Cu 27%, O 16%"}, {"frequency_cm-1": 58, "symmetry": "Ag", "relative_intensity": null, "raman_active": true, "kinetic_energy": "Nb 67%, O 26%"}, {"frequency_cm-1": 64, "symmetry": "Au (∥ b)", "relative_intensity": 0, "raman_active": false, "kinetic_energy": "Nb 45%, Cu 41%"}, {"frequency_cm-1": 74, "symmetry": "Ag", "relative_intensity": null, "raman_active": true, "kinetic_energy": "Cu 68%, Nb 29%"}, {"frequency_cm-1": 75, "symmetry": "Bg", "relative_intensity": null, "raman_active": true, "kinetic_energy": "Nb 53%, Cu 41%"}, {"frequency_cm-1": 75, "symmetry": "Bu (⊥ b)", "relative_intensity": 6, "raman_active": false, "kinetic_energy": "Nb 69%, Cu 20%"}, {"frequency_cm-1": 94, "symmetry": "Ag", "relative_intensity": null, "raman_active": true, "kinetic_energy": "Cu 76%, Nb 20%"}, {"frequency_cm-1": 98, "symmetry": "Bu (⊥ b)", "relative_intensity": 0, "raman_active": false, "kinetic_energy": "Cu 82%"}, {"frequency_cm-1": 98, "symmetry": "Bg", "relative_intensity": null, "raman_active": true, "kinetic_energy": "Nb 47%, Cu 38%, O 15%"}, {"frequency_cm-1": 98, "symmetry": "Bg", "relative_intensity": null, "raman_active": true, "kinetic_energy": "Cu 62%, Nb 35%"}, {"frequency_cm-1": 100, "symmetry": "Au (∥ b)", "relative_intensity": 0, "raman_active": false, "kinetic_energy": "Cu 77%, Nb 18%"}, {"frequency_cm-1": 107, "symmetry": "Au (∥ b)", "relative_intensity": 0, "raman_active": false, "kinetic_energy": "Cu 61%, Nb 28%"}, {"frequency_cm-1": 108, "symmetry": "Bu (⊥ b)", "relative_intensity": 0, "raman_active": false, "kinetic_energy": "Cu 61%, Nb 30%"}, {"frequency_cm-1": 113, "symmetry": "Ag", "relative_intensity": null, "raman_active": true, "kinetic_energy": "Nb 66%, Cu 21%"}, {"frequency_cm-1": 114, "symmetry": "Bg", "relative_intensity": null, "raman_active": true, "kinetic_energy": "Cu 88%"}, {"frequency_cm-1": 114, "symmetry": "Bu (⊥ b)", "relative_intensity": 15, "raman_active": false, "kinetic_energy": "Cu 56%, Nb 31%"}, {"frequency_cm-1": 115, "symmetry": "Ag", "relative_intensity": null, "raman_active": true, "kinetic_energy": "Cu 84%"}, {"frequency_cm-1": 122, "symmetry": "Bg", "relative_intensity": null, "raman_active": true, "kinetic_energy": "Nb 73%, O 24%"}, {"frequency_cm-1": 130, "symmetry": "Au (∥ b)", "relative_intensity": 0, "raman_active": false, "kinetic_energy": "Cu 67%, Nb 26%"}, {"frequency_cm-1": 133, "symmetry": "Bg", "relative_intensity": null, "raman_active": true, "kinetic_energy": "Nb 65%, O 29%"}, {"frequency_cm-1": 134, "symmetry": "Ag", "relative_intensity": null, "raman_active": true, "kinetic_energy": "Nb 77%, O 21%"}, {"frequency_cm-1": 142, "symmetry": "Au (∥ b)", "relative_intensity": 0, "raman_active": false, "kinetic_energy": "Nb 59%, Cu 22%, O 18%"}, {"frequency_cm-1": 146, "symmetry": "Au (∥ b)", "relative_intensity": 0, "raman_active": false, "kinetic_energy": "Nb 70%, O 30%"}, {"frequency_cm-1": 149, "symmetry": "Ag", "relative_intensity": null, "raman_active": true, "kinetic_energy": "Nb 56%, O 41%"}, {"frequency_cm-1": 151, "symmetry": "Bu (⊥ b)", "relative_intensity": 1, "raman_active": false, "kinetic_energy": "Cu 39%, Nb 34%, O 27%"}, {"frequency_cm-1": 166, "symmetry": "Bg", "relative_intensity": null, "raman_active": true, "kinetic_energy": "Nb 64%, O 20%, Cu 16%"}, {"frequency_cm-1": 167, "symmetry": "Au (∥ b)", "relative_intensity": 22, "raman_active": false, "kinetic_energy": "Nb 52%, O 40%"}, {"frequency_cm-1": 170, "symmetry": "Ag", "relative_intensity": null, "raman_active": true, "kinetic_energy": "Nb 54%, O 32%"}, {"frequency_cm-1": 174, "symmetry": "Ag", "relative_intensity": null, "raman_active": true, "kinetic_energy": "Nb 59%, O 28%"}, {"frequency_cm-1": 177, "symmetry": "Bu (⊥ b)", "relative_intensity": 6, "raman_active": false, "kinetic_energy": "Nb 60%, O 34%"}, {"frequency_cm-1": 180, "symmetry": "Bu (⊥ b)", "relative_intensity": 29, "raman_active": false, "kinetic_energy": "O 70%, Nb 27%"}, {"frequency_cm-1": 182, "symmetry": "Au (∥ b)", "relative_intensity": 2, "raman_active": false, "kinetic_energy": "Nb 51%, O 47%"}, {"frequency_cm-1": 188, "symmetry": "Bg", "relative_intensity": null, "raman_active": true, "kinetic_energy": "O 58%, Nb 40%"}, {"frequency_cm-1": 192, "symmetry": "Bu (⊥ b)", "relative_intensity": 20, "raman_active": false, "kinetic_energy": "Nb 58%, O 41%"}, {"frequency_cm-1": 194, "symmetry": "Bg", "relative_intensity": null, "raman_active": true, "kinetic_energy": "O 64%, Nb 33%"}, {"frequency_cm-1": 195, "symmetry": "Bu (⊥ b)", "relative_intensity": 16, "raman_active": false, "kinetic_energy": "Nb 66%, O 34%"}, {"frequency_cm-1": 195, "symmetry": "Ag", "relative_intensity": null, "raman_active": true, "kinetic_energy": "O 57%, Nb 41%"}, {"frequency_cm-1": 199, "symmetry": "Bg", "relative_intensity": null, "raman_active": true, "kinetic_energy": "O 52%, Nb 46%"}, {"frequency_cm-1": 207, "symmetry": "Bg", "relative_intensity": null, "raman_active": true, "kinetic_energy": "O 62%, Nb 30%"}, {"frequency_cm-1": 209, "symmetry": "Au (∥ b)", "relative_intensity": 3, "raman_active": false, "kinetic_energy": "Nb 54%, O 46%"}, {"frequency_cm-1": 214, "symmetry": "Au (∥ b)", "relative_intensity": 1, "raman_active": false, "kinetic_energy": "Nb 65%, O 35%"}, {"frequency_cm-1": 217, "symmetry": "Bu (⊥ b)", "relative_intensity": 0, "raman_active": false, "kinetic_energy": "O 69%, Nb 30%"}, {"frequency_cm-1": 218, "symmetry": "Ag", "relative_intensity": null, "raman_active": true, "kinetic_energy": "Nb 53%, O 43%"}, {"frequency_cm-1": 222, "symmetry": "Au (∥ b)", "relative_intensity": 13, "raman_active": false, "kinetic_energy": "Nb 53%, O 45%"}, {"frequency_cm-1": 222, "symmetry": "Ag", "relative_intensity": null, "raman_active": true, "kinetic_energy": "O 68%, Nb 31%"}, {"frequency_cm-1": 227, "symmetry": "Ag", "relative_intensity": null, "raman_active": true, "kinetic_energy": "Nb 59%, O 40%"}, {"frequency_cm-1": 229, "symmetry": "Bu (⊥ b)", "relative_intensity": 27, "raman_active": false, "kinetic_energy": "O 69%, Nb 30%"}, {"frequency_cm-1": 231, "symmetry": "Bu (⊥ b)", "relative_intensity": 7, "raman_active": false, "kinetic_energy": "O 84%"}, {"frequency_cm-1": 231, "symmetry": "Au (∥ b)", "relative_intensity": 81, "raman_active": false, "kinetic_energy": "O 68%, Nb 31%"}, {"frequency_cm-1": 237, "symmetry": "Au (∥ b)", "relative_intensity": 0, "raman_active": false, "kinetic_energy": "O 72%, Nb 26%"}, {"frequency_cm-1": 240, "symmetry": "Bu (⊥ b)", "relative_intensity": 18, "raman_active": false, "kinetic_energy": "Nb 62%, O 38%"}, {"frequency_cm-1": 245, "symmetry": "Bg", "relative_intensity": null, "raman_active": true, "kinetic_energy": "O 64%, Nb 36%"}, {"frequency_cm-1": 246, "symmetry": "Bg", "relative_intensity": null, "raman_active": true, "kinetic_energy": "Nb 52%, O 47%"}, {"frequency_cm-1": 248, "symmetry": "Ag", "relative_intensity": null, "raman_active": true, "kinetic_energy": "O 86%"}, {"frequency_cm-1": 252, "symmetry": "Au (∥ b)", "relative_intensity": 2, "raman_active": false, "kinetic_energy": "O 72%, Nb 27%"}, {"frequency_cm-1": 263, "symmetry": "Bg", "relative_intensity": null, "raman_active": true, "kinetic_energy": "O 89%"}, {"frequency_cm-1": 265, "symmetry": "Au (∥ b)", "relative_intensity": 1, "raman_active": false, "kinetic_energy": "O 89%"}, {"frequency_cm-1": 268, "symmetry": "Bu (⊥ b)", "relative_intensity": 2, "raman_active": false, "kinetic_energy": "O 63%, Nb 36%"}, {"frequency_cm-1": 273, "symmetry": "Ag", "relative_intensity": null, "raman_active": true, "kinetic_energy": "O 84%, Nb 16%"}, {"frequency_cm-1": 276, "symmetry": "Ag", "relative_intensity": null, "raman_active": true, "kinetic_energy": "O 63%, Nb 36%"}, {"frequency_cm-1": 281, "symmetry": "Au (∥ b)", "relative_intensity": 6, "raman_active": false, "kinetic_energy": "O 72%, Nb 28%"}, {"frequency_cm-1": 286, "symmetry": "Ag", "relative_intensity": null, "raman_active": true, "kinetic_energy": "O 87%"}, {"frequency_cm-1": 291, "symmetry": "Au (∥ b)", "relative_intensity": 10, "raman_active": false, "kinetic_energy": "O 90%"}, {"frequency_cm-1": 298, "symmetry": "Bg", "relative_intensity": null, "raman_active": true, "kinetic_energy": "O 64%, Nb 34%"}, {"frequency_cm-1": 299, "symmetry": "Bu (⊥ b)", "relative_intensity": 3, "raman_active": false, "kinetic_energy": "O 93%"}, {"frequency_cm-1": 308, "symmetry": "Bg", "relative_intensity": null, "raman_active": true, "kinetic_energy": "O 84%, Nb 16%"}, {"frequency_cm-1": 308, "symmetry": "Ag", "relative_intensity": null, "raman_active": true, "kinetic_energy": "O 78%, Nb 21%"}, {"frequency_cm-1": 309, "symmetry": "Ag", "relative_intensity": null, "raman_active": true, "kinetic_energy": "O 91%"}, {"frequency_cm-1": 313, "symmetry": "Bu (⊥ b)", "relative_intensity": 16, "raman_active": false, "kinetic_energy": "O 71%, Nb 29%"}, {"frequency_cm-1": 316, "symmetry": "Au (∥ b)", "relative_intensity": 15, "raman_active": false, "kinetic_energy": "O 90%"}, {"frequency_cm-1": 321, "symmetry": "Bg", "relative_intensity": null, "raman_active": true, "kinetic_energy": "O 76%, Nb 24%"}, {"frequency_cm-1": 323, "symmetry": "Bu (⊥ b)", "relative_intensity": 2, "raman_active": false, "kinetic_energy": "O 92%"}, {"frequency_cm-1": 329, "symmetry": "Au (∥ b)", "relative_intensity": 1, "raman_active": false, "kinetic_energy": "O 95%"}, {"frequency_cm-1": 335, "symmetry": "Bu (⊥ b)", "relative_intensity": 6, "raman_active": false, "kinetic_energy": "O 81%, Nb 19%"}, {"frequency_cm-1": 337, "symmetry": "Bg", "relative_intensity": null, "raman_active": true, "kinetic_energy": "O 90%"}, {"frequency_cm-1": 340, "symmetry": "Au (∥ b)", "relative_intensity": 0, "raman_active": false, "kinetic_energy": "O 83%, Nb 17%"}, {"frequency_cm-1": 349, "symmetry": "Ag", "relative_intensity": null, "raman_active": true, "kinetic_energy": "O 96%"}, {"frequency_cm-1": 353, "symmetry": "Bu (⊥ b)", "relative_intensity": 10, "raman_active": false, "kinetic_energy": "O 88%"}, {"frequency_cm-1": 354, "symmetry": "Bg", "relative_intensity": null, "raman_active": true, "kinetic_energy": "O 97%"}, {"frequency_cm-1": 357, "symmetry": "Ag", "relative_intensity": null, "raman_active": true, "kinetic_energy": "O 97%"}, {"frequency_cm-1": 369, "symmetry": "Bg", "relative_intensity": null, "raman_active": true, "kinetic_energy": "O 95%"}, {"frequency_cm-1": 371, "symmetry": "Au (∥ b)", "relative_intensity": 0, "raman_active": false, "kinetic_energy": "O 89%"}, {"frequency_cm-1": 379, "symmetry": "Ag", "relative_intensity": null, "raman_active": true, "kinetic_energy": "O 93%"}, {"frequency_cm-1": 384, "symmetry": "Bu (⊥ b)", "relative_intensity": 5, "raman_active": false, "kinetic_energy": "O 95%"}, {"frequency_cm-1": 388, "symmetry": "Au (∥ b)", "relative_intensity": 0, "raman_active": false, "kinetic_energy": "O 81%, Nb 19%"}, {"frequency_cm-1": 388, "symmetry": "Bg", "relative_intensity": null, "raman_active": true, "kinetic_energy": "O 94%"}, {"frequency_cm-1": 393, "symmetry": "Ag", "relative_intensity": null, "raman_active": true, "kinetic_energy": "O 81%, Nb 19%"}, {"frequency_cm-1": 400, "symmetry": "Ag", "relative_intensity": null, "raman_active": true, "kinetic_energy": "O 79%, Nb 21%"}, {"frequency_cm-1": 402, "symmetry": "Bu (⊥ b)", "relative_intensity": 6, "raman_active": false, "kinetic_energy": "O 93%"}, {"frequency_cm-1": 405, "symmetry": "Bg", "relative_intensity": null, "raman_active": true, "kinetic_energy": "O 94%"}, {"frequency_cm-1": 406, "symmetry": "Au (∥ b)", "relative_intensity": 0, "raman_active": false, "kinetic_energy": "O 97%"}, {"frequency_cm-1": 408, "symmetry": "Au (∥ b)", "relative_intensity": 0, "raman_active": false, "kinetic_energy": "O 83%, Nb 17%"}, {"frequency_cm-1": 410, "symmetry": "Bu (⊥ b)", "relative_intensity": 27, "raman_active": false, "kinetic_energy": "O 82%, Nb 18%"}, {"frequency_cm-1": 414, "symmetry": "Bg", "relative_intensity": null, "raman_active": true, "kinetic_energy": "O 74%, Nb 26%"}, {"frequency_cm-1": 417, "symmetry": "Ag", "relative_intensity": null, "raman_active": true, "kinetic_energy": "O 93%"}, {"frequency_cm-1": 429, "symmetry": "Ag", "relative_intensity": null, "raman_active": true, "kinetic_energy": "O 86%"}, {"frequency_cm-1": 432, "symmetry": "Bg", "relative_intensity": null, "raman_active": true, "kinetic_energy": "O 93%", "motion": "stretches Nb–O"}, {"frequency_cm-1": 436, "symmetry": "Bu (⊥ b)", "relative_intensity": 54, "raman_active": false, "kinetic_energy": "O 85%, Nb 15%"}, {"frequency_cm-1": 437, "symmetry": "Au (∥ b)", "relative_intensity": 3, "raman_active": false, "kinetic_energy": "O 79%, Nb 21%", "motion": "stretches Nb–O"}, {"frequency_cm-1": 440, "symmetry": "Bu (⊥ b)", "relative_intensity": 6, "raman_active": false, "kinetic_energy": "O 94%", "motion": "stretches Nb–O"}, {"frequency_cm-1": 442, "symmetry": "Bg", "relative_intensity": null, "raman_active": true, "kinetic_energy": "O 90%"}, {"frequency_cm-1": 461, "symmetry": "Bu (⊥ b)", "relative_intensity": 6, "raman_active": false, "kinetic_energy": "O 87%", "motion": "stretches Nb–O"}, {"frequency_cm-1": 465, "symmetry": "Bg", "relative_intensity": null, "raman_active": true, "kinetic_energy": "O 81%, Nb 19%", "motion": "stretches Nb–O"}, {"frequency_cm-1": 482, "symmetry": "Au (∥ b)", "relative_intensity": 0, "raman_active": false, "kinetic_energy": "O 93%", "motion": "stretches Nb–O"}, {"frequency_cm-1": 485, "symmetry": "Ag", "relative_intensity": null, "raman_active": true, "kinetic_energy": "O 98%", "motion": "stretches Nb–O"}, {"frequency_cm-1": 490, "symmetry": "Bg", "relative_intensity": null, "raman_active": true, "kinetic_energy": "O 92%", "motion": "stretches Nb–O"}, {"frequency_cm-1": 492, "symmetry": "Ag", "relative_intensity": null, "raman_active": true, "kinetic_energy": "O 83%, Nb 17%", "motion": "stretches Nb–O"}, {"frequency_cm-1": 506, "symmetry": "Au (∥ b)", "relative_intensity": 40, "raman_active": false, "kinetic_energy": "O 92%", "motion": "stretches Nb–O"}, {"frequency_cm-1": 506, "symmetry": "Bu (⊥ b)", "relative_intensity": 16, "raman_active": false, "kinetic_energy": "O 83%, Nb 17%", "motion": "stretches Nb–O"}, {"frequency_cm-1": 520, "symmetry": "Ag", "relative_intensity": null, "raman_active": true, "kinetic_energy": "O 95%", "motion": "stretches Nb–O"}, {"frequency_cm-1": 520, "symmetry": "Au (∥ b)", "relative_intensity": 55, "raman_active": false, "kinetic_energy": "O 92%", "motion": "stretches Nb–O"}, {"frequency_cm-1": 526, "symmetry": "Bu (⊥ b)", "relative_intensity": 90, "raman_active": false, "kinetic_energy": "O 91%", "motion": "stretches Nb–O"}, {"frequency_cm-1": 539, "symmetry": "Bg", "relative_intensity": null, "raman_active": true, "kinetic_energy": "O 89%", "motion": "stretches Nb–O"}, {"frequency_cm-1": 541, "symmetry": "Bu (⊥ b)", "relative_intensity": 100, "raman_active": false, "kinetic_energy": "O 88%", "motion": "stretches Nb–O"}, {"frequency_cm-1": 553, "symmetry": "Ag", "relative_intensity": null, "raman_active": true, "kinetic_energy": "O 92%", "motion": "stretches Nb–O"}, {"frequency_cm-1": 558, "symmetry": "Au (∥ b)", "relative_intensity": 20, "raman_active": false, "kinetic_energy": "O 92%", "motion": "stretches Nb–O"}, {"frequency_cm-1": 584, "symmetry": "Bg", "relative_intensity": null, "raman_active": true, "kinetic_energy": "O 93%", "motion": "stretches Nb–O"}, {"frequency_cm-1": 594, "symmetry": "Bu (⊥ b)", "relative_intensity": 3, "raman_active": false, "kinetic_energy": "O 89%", "motion": "stretches Nb–O"}, {"frequency_cm-1": 600, "symmetry": "Au (∥ b)", "relative_intensity": 6, "raman_active": false, "kinetic_energy": "O 91%", "motion": "stretches Nb–O"}, {"frequency_cm-1": 601, "symmetry": "Ag", "relative_intensity": null, "raman_active": true, "kinetic_energy": "O 92%", "motion": "stretches Nb–O"}, {"frequency_cm-1": 603, "symmetry": "Bu (⊥ b)", "relative_intensity": 37, "raman_active": false, "kinetic_energy": "O 93%", "motion": "stretches Nb–O"}, {"frequency_cm-1": 608, "symmetry": "Au (∥ b)", "relative_intensity": 2, "raman_active": false, "kinetic_energy": "O 89%", "motion": "stretches Nb–O"}, {"frequency_cm-1": 616, "symmetry": "Ag", "relative_intensity": null, "raman_active": true, "kinetic_energy": "O 89%", "motion": "stretches Nb–O"}, {"frequency_cm-1": 616, "symmetry": "Au (∥ b)", "relative_intensity": 16, "raman_active": false, "kinetic_energy": "O 88%", "motion": "stretches Nb–O"}, {"frequency_cm-1": 619, "symmetry": "Bg", "relative_intensity": null, "raman_active": true, "kinetic_energy": "O 88%", "motion": "stretches Nb–O"}, {"frequency_cm-1": 628, "symmetry": "Bg", "relative_intensity": null, "raman_active": true, "kinetic_energy": "O 84%, Nb 16%", "motion": "stretches Nb–O"}, {"frequency_cm-1": 633, "symmetry": "Ag", "relative_intensity": null, "raman_active": true, "kinetic_energy": "O 86%", "motion": "stretches Nb–O"}, {"frequency_cm-1": 651, "symmetry": "Bu (⊥ b)", "relative_intensity": 35, "raman_active": false, "kinetic_energy": "O 85%", "motion": "stretches Nb–O"}, {"frequency_cm-1": 663, "symmetry": "Ag", "relative_intensity": null, "raman_active": true, "kinetic_energy": "O 81%, Nb 19%", "motion": "stretches Nb–O"}, {"frequency_cm-1": 676, "symmetry": "Bg", "relative_intensity": null, "raman_active": true, "kinetic_energy": "O 83%, Nb 17%", "motion": "stretches Nb–O"}, {"frequency_cm-1": 738, "symmetry": "Au (∥ b)", "relative_intensity": 6, "raman_active": false, "kinetic_energy": "O 88%", "motion": "stretches Nb–O"}, {"frequency_cm-1": 754, "symmetry": "Bg", "relative_intensity": null, "raman_active": true, "kinetic_energy": "O 92%", "motion": "stretches Nb–O"}, {"frequency_cm-1": 760, "symmetry": "Ag", "relative_intensity": null, "raman_active": true, "kinetic_energy": "O 97%", "motion": "stretches Nb–O"}, {"frequency_cm-1": 772, "symmetry": "Au (∥ b)", "relative_intensity": 0, "raman_active": false, "kinetic_energy": "O 96%", "motion": "stretches Nb–O"}, {"frequency_cm-1": 774, "symmetry": "Bu (⊥ b)", "relative_intensity": 6, "raman_active": false, "kinetic_energy": "O 98%", "motion": "stretches Nb–O"}, {"frequency_cm-1": 775, "symmetry": "Bu (⊥ b)", "relative_intensity": 7, "raman_active": false, "kinetic_energy": "O 94%", "motion": "stretches Nb–O"}, {"frequency_cm-1": 789, "symmetry": "Bg", "relative_intensity": null, "raman_active": true, "kinetic_energy": "O 95%", "motion": "stretches Nb–O"}, {"frequency_cm-1": 821, "symmetry": "Au (∥ b)", "relative_intensity": 0, "raman_active": false, "kinetic_energy": "O 92%", "motion": "stretches Nb–O"}, {"frequency_cm-1": 827, "symmetry": "Ag", "relative_intensity": null, "raman_active": true, "kinetic_energy": "O 94%", "motion": "stretches Nb–O"}, {"frequency_cm-1": 846, "symmetry": "Bu (⊥ b)", "relative_intensity": 2, "raman_active": false, "kinetic_energy": "O 95%", "motion": "stretches Nb–O"}, {"frequency_cm-1": 852, "symmetry": "Bg", "relative_intensity": null, "raman_active": true, "kinetic_energy": "O 97%", "motion": "stretches Nb–O"}]}, "structure": {"cell": {"a": 7.523, "b": 5.047, "c": 15.314, "beta": 107.35}, "sites": [["Cu", "4e", 0.2409, 0.244, 0.0801], ["Nb", "4e", 0.0164, 0.7448, 0.1645], ["Nb", "4e", 0.2478, 0.7494, 0.4242], ["Nb", "4e", 0.4911, 0.2378, 0.3324], ["O", "4e", 0.0032, 0.0692, 0.0987], ["O", "4e", 0.0849, 0.581, 0.7844], ["O", "4e", 0.1475, 0.0734, 0.4527], ["O", "4e", 0.2349, 0.6025, 0.1549], ["O", "4e", 0.2782, 0.0781, 0.8452], ["O", "4e", 0.3507, 0.6028, 0.5387], ["O", "4e", 0.416, 0.0724, 0.2182], ["O", "4e", 0.4585, 0.5737, 0.8995]], "relaxed_in": "r²SCAN", "starting_structure": "a calculated one from the Materials Project"}, "ground_state": {"method": "r²SCAN", "program": "dft", "energy_above_hull_meV_per_atom": 18, "magnetic_order": "none"}, "notes_on_the_results": {"notes": ["The second strongest line, at 526 cm⁻¹, is 90% as strong as the strongest, so a small error could make them change places.", "The Born charges, as means over directions and each element's atoms, are 0.98 for Cu, 7.05 for Nb and −2.77 for O. A line's dipole needn't follow from the mean Born charges, since their principal values run from 5.52 to 9.25 for Nb and from −6.65 to −1.03 for O."]}, "run_times": {"this_property": ["r²SCAN DFPT Γ-point phonons, permittivity and Born charges with their ground state (48 atoms, 48 k-points, further k-points of its own for the field's response): 11 min on 16 vCPUs (AMD EPYC)."]}}